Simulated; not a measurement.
{"formula": "MnCr2S4", "space_group": "Fd-3m", "property": "the elastic constants, and the bulk, shear and Young's moduli, in HSE06", "method": {"name": "small strains in HSE06, starting from the crystal as relaxed in HSE06", "program": "dft", "run_in": "HSE06", "as_run": ["The DFT code strained the relaxed crystal in HSE06. Its stresses aren't corrected for its coarse k-mesh, since we make no such correction for a magnetic insulator."], "in_general": "The crystal is relaxed in HSE06, with D3 dispersion if its ground state is in HSE06+D3 or has layers, chains or molecules, and strained slightly along each independent direction, in its magnetic order. Each cell's atoms are relaxed on a coarse k-mesh, and r²SCAN's change of stress on a fine one corrects for that, except in magnetic, correlated or nearly gapless insulators. The moduli are Hill's means at 0 K. The DFT code relaxes the crystal and each strained cell's atoms, and gives the stresses. Our own scripts combine them and fit the constants."}, "notes": ["The DFT code strained the relaxed crystal in HSE06. Its stresses aren't corrected for its coarse k-mesh, since we make no such correction for a magnetic insulator."], "values": {"bulk_modulus_in_HSE06_in_GPa": 90, "shear_modulus_in_HSE06_in_GPa": 37, "Young's_modulus_in_HSE06_in_GPa": 97}, "structure": {"origin_choice": 2, "cell": {"a": 10.152}, "sites": [["Mn", "8a", 0.125, 0.125, 0.125], ["Cr", "16d", 0.5, 0.5, 0.5], ["S", "32e", 0.2621, 0.2621, 0.2621]], "relaxed_in": "HSE06", "starting_structure": "a measured one from the Crystallography Open Database"}, "notes_on_the_results": {"notes": ["Elastic constants in GPa (atoms relaxed under strains of about 1%): C₁₁ = 125, C₁₂ = 72.9, C₄₄ = 46.4.", "A polycrystal, by Hill's mean: bulk modulus 90.3 GPa, shear modulus 36.8 GPa, Young's modulus 97.3 GPa, Poisson's ratio 0.32."]}, "run_times": {"this_calculation": ["HSE06 relaxation in a fixed cell for the elastic constants, 3 runs (14 atoms, 3×3×3 k-mesh, spin-polarised): from 20 s (1 step) to 36 s (3 steps) on 16 vCPUs (AMD EPYC), summing to 86 s."]}}